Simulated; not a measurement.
{"material": "amorphous SiO₂/largely crystalline HfO₂ with an oxide layer of Pr, at 10.9×10¹⁴ cations/cm²", "family": "thinner and thicker dipole layers between amorphous silica and largely crystalline hafnia", "design": {"dopant": "Pr", "codopant": null, "share": 50, "cations": 12}, "added_cations_1e14_per_cm2": {"Pr": 10.88}, "method": "Learned potentials made this structure. NEP89 quenched the two films, and PET-MAD relaxed them, and then, with every mass set to 25 u, melted the middle of the stack at 5000 K, held it at 3200 K for 4.5 ps, cooled it to 1400 K in 9 ps and then to 100 K, and relaxed it. r²SCAN in our DFT code at 500 eV (PAW, Γ point, dipole correction) then relaxed it for up to 12 steps, towards 0.12 eV/Å. Atoms tagged 0 stayed where the potentials put them, and those tagged 2 moved as one body. The undoped stacks' and crystalline oxides' values were calculated beforehand in our DFT code, with the same PAW files. A threshold shift is the vacuum step of a blank, which is the same stack with a layer of HfO₂, less this stack's. The learned potential is poor for open 4f shells, so it melted La in place of Pr, and only the DFT relaxation tells the two apart. There Pr is trivalent, with its 4f electrons held in the core, so their levels are left out of the gap. The blank's layer has as many cations as this one. What HSE06 adds to the blank is taken from a blank with eight. No cell was tested for whether bonds still join the silica to the hafnia.", "check_against_measurements": "At this dose the method failed its check. With La, Al and Y, mean shifts from the blank were 0.37 V off, where predicting no shift gives 0.29, though the three came out in the measured order. From the stack with no layer, which wasn't the check's zero, they were 0.20 V off. The measured values were interpolated or scaled from other doses, and the other elements and quantities are unchecked at this one. No measured shift was compared for Pr.", "limits": "There is no silicon channel, gate metal or fixed charge, and the layer was put at the interface by hand. The potentials have no explicit long-range electrostatics. PET-MAD's energies favour large dipoles more than r²SCAN's do, so it probably exaggerates differences between layers. The slab's free faces can set its gap. The melt's height is fixed by an assumed volume for each oxide, which the added thickness mostly repeats.", "note": "This is one small glass. Its step scatters from glass to glass by 0.6 to 1.2 V, depending on the layer, so only the mean of many is a prediction. A state's shares are as our DFT code divides it among the atoms, and another division would give other shares.", "caution": "Some of these results are doubtful; see the notes after them.", "zero_of_the_shifts": "The blank only adds HfO₂ to HfO₂, which should shift nothing, yet its vacuum step lies 0.41 ± 0.05 V from that of the stack with no layer, for an unknown cause. So the zero of these shifts is unsure by about that much, and those from the blank were mostly more negative than the measured ones.", "threshold_shift_of_all_cells_V": {"mean": -0.858, "standard_error": 0.08, "cells": 127, "mean_from_the_stack_with_no_layer": -0.445}, "r2SCAN": {"vacuum_step_hafnia_less_silica_eV": -0.886, "slab_gap_eV": 4.161, "highest_filled_state_shares": {"O": 0.94, "Si": 0.04, "Hf": 0.0, "Pr": 0.02}, "lowest_empty_state_shares": {"O": 0.44, "Si": 0.02, "Hf": 0.26, "Pr": 0.28}, "threshold_shift_V": -0.461, "largest_force_left_eV_per_angstrom": 0.083, "dopants": {"Pr": {"effective_coordination_number": 5.76, "oxygen_bond_angstrom": 2.446, "share_of_its_oxygens_on_Si": 0.45, "share_of_its_oxygens_on_Hf": 0.6}}, "Si_O_Si_bridges": 38, "oxygens_on_one_Si": 20, "O_O_bonds": 0}, "HSE06_on_that_structure": {"vacuum_step_hafnia_less_silica_eV": -0.957, "slab_gap_eV": 5.235}, "structure_from_the_learned_potentials": {"cell_angstrom": [10.5, 10.5, 30.0], "elements": "O Si Si Si O O O Si O O O O O O O Si O O Si Si O O Si O O Si O O Si O Si O Si O Si O O O Si O O O O O Si Si O O O Si O O O O Si O O Si O O O O O Si O Si O Si Si Si O O O O Hf O O O Hf Hf O Hf O Hf Hf O O Hf O O O O Hf O O O O Hf Hf O O O Hf O O Hf O O O O Hf O Hf Hf O O Hf Hf Hf O O O O O O O O O Hf O O Hf Hf Hf Hf O O O O Hf O O O O O O O O Pr O O O Pr O Pr O Pr Pr Pr O O O Pr O Pr O Pr O Pr Pr O O Pr O", "tags": "000101011001010100111011011100010111100000010000100101010111101011000101121212111112222212121112122222221121222112121211212212111121221211222111111111111111111111111111111111", "positions_angstrom": [[7.743, 0.365, 5.509], [9.655, 6.299, 8.128], [7.18, 1.645, 6.384], [9.063, 6.569, 11.164], [1.966, 5.513, 5.711], [4.45, 6.51, 9.659], [10.245, 7.582, 7.343], [2.866, 9.688, 10.187], [1.803, 0.27, 10.768], [6.762, 8.245, 5.315], [7.498, 1.3, 7.962], [10.302, 2.052, 10.789], [8.402, 5.485, 7.477], [8.732, 10.37, 12.406], [0.429, 5.288, 8.049], [1.249, 0.293, 16.269], [3.124, 0.401, 6.736], [3.268, 7.054, 7.473], [2.561, 10.265, 13.905], [4.784, 3.284, 11.671], [8.449, 8.073, 11.492], [9.973, 4.476, 5.758], [3.755, 6.869, 11.089], [1.153, 9.847, 13.192], [5.882, 6.712, 7.302], [1.757, 7.515, 19.999], [7.336, 10.141, 10.071], [9.904, 10.035, 10.022], [1.796, 0.036, 7.605], [5.55, 1.588, 6.185], [4.544, 6.226, 8.06], [2.677, 6.003, 11.9], [3.195, 3.532, 8.152], [9.302, 6.724, 9.589], [4.92, 0.234, 12.072], [4.352, 10.291, 10.592], [8.278, 2.702, 12.996], [1.057, 1.199, 8.5], [6.973, 10.341, 8.511], [4.412, 6.795, 5.175], [4.245, 4.676, 7.678], [9.366, 8.758, 5.323], [4.045, 2.17, 8.261], [10.421, 6.289, 11.971], [7.913, 9.271, 5.904], [8.308, 4.665, 6.08], [7.144, 5.593, 5.276], [2.264, 9.379, 8.651], [5.515, 3.546, 10.267], [2.872, 6.86, 5.896], [5.365, 10.351, 8.153], [5.059, 6.92, 12.088], [7.734, 9.245, 7.552], [2.901, 8.272, 10.967], [6.051, 6.814, 5.69], [2.625, 3.896, 9.579], [7.751, 3.126, 6.054], [8.639, 9.644, 10.99], [10.066, 10.219, 18.594], [3.317, 3.293, 12.257], [3.181, 8.946, 14.581], [1.903, 3.441, 7.14], [7.522, 5.914, 17.112], [0.908, 4.65, 6.617], [1.705, 8.676, 18.883], [5.412, 5.808, 13.206], [0.64, 10.018, 6.634], [0.274, 8.526, 6.143], [4.538, 0.976, 7.303], [0.466, 0.813, 9.998], [1.712, 7.989, 5.505], [5.562, 1.786, 12.027], [5.739, 4.076, 21.129], [1.861, 5.877, 23.004], [10.113, 3.08, 17.265], [9.834, 2.382, 22.797], [1.772, 6.508, 15.705], [1.862, 9.378, 23.006], [4.547, 2.408, 20.675], [4.751, 5.935, 20.694], [9.953, 4.656, 18.59], [1.692, 3.993, 19.354], [0.525, 7.588, 21.098], [3.327, 9.376, 24.404], [5.992, 0.634, 23.302], [7.107, 2.385, 23.004], [4.579, 5.883, 22.82], [5.992, 7.631, 23.302], [2.957, 10.287, 20.56], [4.622, 0.63, 24.776], [6.723, 6.329, 14.04], [7.438, 4.134, 24.821], [9.608, 2.397, 20.771], [5.371, 2.458, 18.845], [2.023, 0.935, 14.944], [7.104, 9.383, 23.007], [2.323, 0.576, 17.472], [3.327, 2.376, 24.404], [8.584, 2.382, 24.385], [9.876, 7.632, 24.751], [7.436, 0.634, 24.82], [9.833, 5.881, 22.797], [3.326, 5.877, 24.402], [4.579, 9.382, 22.821], [0.387, 0.67, 21.146], [5.858, 5.459, 15.959], [2.179, 7.626, 24.82], [1.295, 6.11, 19.263], [2.179, 4.127, 24.82], [4.623, 7.628, 24.777], [0.747, 0.627, 23.285], [1.894, 3.453, 17.287], [3.881, 2.4, 17.479], [0.747, 4.127, 23.282], [5.509, 0.64, 21.111], [2.179, 0.626, 24.825], [9.787, 5.773, 20.435], [8.584, 5.881, 24.384], [1.466, 0.352, 19.424], [4.477, 4.229, 16.8], [9.878, 4.128, 24.753], [5.832, 7.691, 21.216], [9.875, 0.631, 24.752], [4.623, 4.13, 24.778], [3.414, 4.488, 20.186], [4.58, 2.384, 22.821], [8.203, 1.18, 20.518], [8.351, 2.198, 17.619], [4.639, 9.326, 20.598], [8.532, 4.199, 20.703], [1.862, 2.375, 23.006], [6.718, 7.752, 18.069], [0.747, 7.628, 23.282], [8.583, 9.381, 24.384], [8.551, 0.032, 17.31], [7.106, 5.882, 23.005], [0.646, 4.122, 21.106], [8.633, 7.09, 19.478], [7.437, 7.631, 24.819], [5.992, 4.132, 23.303], [9.832, 9.381, 22.797], [8.243, 8.515, 16.651], [6.989, 3.92, 15.325], [8.152, 5.27, 11.457], [0.368, 2.288, 19.11], [3.249, 7.415, 20.636], [5.816, 6.053, 19.037], [0.913, 9.24, 16.124], [2.275, 4.372, 15.038], [4.898, 8.733, 18.694], [10.422, 1.246, 16.267], [9.556, 7.157, 14.536], [9.98, 6.828, 16.858], [10.111, 4.492, 15.883], [8.797, 4.842, 13.957], [5.477, 7.459, 16.451], [3.249, 8.281, 16.83], [6.388, 1.847, 14.549], [10.171, 1.378, 13.477], [5.726, 4.286, 12.654], [0.606, 3.578, 13.507], [8.005, 0.328, 15.277], [7.141, 4.068, 18.818], [5.981, 9.91, 12.926], [1.213, 7.553, 13.574], [4.73, 1.445, 16.068], [8.823, 9.508, 20.565], [7.361, 9.675, 18.679], [7.655, 3.047, 10.846], [1.321, 4.173, 11.265], [2.852, 2.155, 19.51], [4.345, 5.595, 14.414], [7.667, 8.701, 14.197], [3.601, 0.517, 12.966]]}, "structure_after_r2SCAN": {"cell_angstrom": [10.5, 10.5, 30.0], "elements": "O Si Si Si O O O Si O O O O O O O Si O O Si Si O O Si O O Si O O Si O Si O Si O Si O O O Si O O O O O Si Si O O O Si O O O O Si O O Si O O O O O Si O Si O Si Si Si O O O O Hf O O O Hf Hf O Hf O Hf Hf O O Hf O O O O Hf O O O O Hf Hf O O O Hf O O Hf O O O O Hf O Hf Hf O O Hf Hf Hf O O O O O O O O O Hf O O Hf Hf Hf Hf O O O O Hf O O O O O O O O Pr O O O Pr O Pr O Pr Pr Pr O O O Pr O Pr O Pr O Pr Pr O O Pr O", "tags": "000101011001010100111011011100010111100000010000100101010111101011000101121212111112222212121112122222221121222112121211212212111121221211222111111111111111111111111111111111", "positions_angstrom": [[7.743, 0.365, 5.509], [9.655, 6.299, 8.128], [7.18, 1.645, 6.384], [9.075, 6.58, 11.16], [1.966, 5.513, 5.711], [4.428, 6.522, 9.657], [10.245, 7.582, 7.343], [2.868, 9.716, 10.181], [1.822, 0.316, 10.749], [6.762, 8.245, 5.315], [7.498, 1.3, 7.962], [10.302, 2.094, 10.796], [8.402, 5.485, 7.477], [8.676, 10.377, 12.432], [0.429, 5.288, 8.049], [1.145, 0.333, 16.196], [3.124, 0.401, 6.736], [3.268, 7.054, 7.473], [2.481, 10.32, 13.834], [4.772, 3.316, 11.63], [8.449, 8.078, 11.489], [9.973, 4.476, 5.758], [3.722, 6.904, 11.082], [1.079, 9.897, 13.116], [5.882, 6.712, 7.302], [1.672, 7.543, 19.91], [7.334, 10.14, 10.071], [9.903, 10.068, 10.059], [1.796, 0.036, 7.605], [5.55, 1.588, 6.185], [4.544, 6.226, 8.06], [2.646, 6.05, 11.912], [3.195, 3.532, 8.152], [9.295, 6.734, 9.581], [4.886, 0.276, 12.082], [4.356, 10.312, 10.597], [8.228, 2.722, 13.047], [1.057, 1.199, 8.5], [6.973, 10.341, 8.511], [4.412, 6.795, 5.175], [4.245, 4.676, 7.678], [9.366, 8.758, 5.323], [4.045, 2.17, 8.261], [10.442, 6.306, 11.948], [7.913, 9.271, 5.904], [8.308, 4.665, 6.08], [7.144, 5.593, 5.276], [2.264, 9.379, 8.651], [5.516, 3.52, 10.227], [2.872, 6.86, 5.896], [5.365, 10.351, 8.153], [5.026, 6.976, 12.076], [7.734, 9.245, 7.552], [2.878, 8.305, 10.96], [6.051, 6.814, 5.69], [2.598, 3.903, 9.56], [7.751, 3.126, 6.054], [8.63, 9.661, 11.011], [9.97, 10.253, 18.541], [3.306, 3.32, 12.215], [3.098, 9.008, 14.521], [1.903, 3.441, 7.14], [7.442, 5.946, 17.084], [0.908, 4.65, 6.617], [1.596, 8.665, 18.757], [5.362, 5.847, 13.179], [0.64, 10.018, 6.634], [0.274, 8.526, 6.143], [4.538, 0.976, 7.303], [0.47, 0.843, 10.007], [1.712, 7.989, 5.505], [5.546, 1.824, 12.048], [5.678, 4.135, 21.058], [1.76, 5.921, 22.933], [10.036, 3.136, 17.217], [9.733, 2.426, 22.726], [1.719, 6.609, 15.732], [1.76, 9.422, 22.936], [4.472, 2.483, 20.598], [4.663, 5.969, 20.619], [9.855, 4.709, 18.536], [1.616, 4.008, 19.317], [0.444, 7.648, 21.013], [3.226, 9.42, 24.333], [5.89, 0.677, 23.232], [7.006, 2.428, 22.934], [4.478, 5.926, 22.749], [5.89, 7.675, 23.232], [2.824, 10.234, 20.48], [4.521, 0.674, 24.706], [6.665, 6.366, 14.033], [7.336, 4.177, 24.75], [9.492, 2.404, 20.706], [5.293, 2.546, 18.774], [1.924, 0.982, 14.878], [7.003, 9.427, 22.937], [2.228, 0.586, 17.397], [3.226, 2.42, 24.334], [8.483, 2.425, 24.314], [9.775, 7.676, 24.681], [7.335, 0.678, 24.749], [9.731, 5.924, 22.726], [3.225, 5.92, 24.331], [4.478, 9.426, 22.75], [0.29, 0.691, 21.073], [5.764, 5.482, 15.93], [2.078, 7.67, 24.75], [1.22, 6.118, 19.211], [2.078, 4.17, 24.749], [4.521, 7.672, 24.707], [0.646, 0.67, 23.214], [1.797, 3.47, 17.24], [3.809, 2.411, 17.41], [0.646, 4.17, 23.212], [5.376, 0.692, 21.036], [2.078, 0.67, 24.754], [9.71, 5.801, 20.372], [8.483, 5.924, 24.314], [1.378, 0.385, 19.355], [4.326, 4.233, 16.685], [9.776, 4.172, 24.682], [5.742, 7.728, 21.133], [9.774, 0.675, 24.682], [4.521, 4.174, 24.708], [3.338, 4.485, 20.158], [4.479, 2.427, 22.751], [8.103, 1.176, 20.501], [8.271, 2.261, 17.61], [4.552, 9.371, 20.522], [8.457, 4.226, 20.639], [1.761, 2.419, 22.936], [6.606, 7.79, 18.016], [0.645, 7.671, 23.212], [8.482, 9.425, 24.314], [8.415, 0.088, 17.314], [7.005, 5.926, 22.935], [0.559, 4.146, 21.048], [8.548, 7.139, 19.455], [7.336, 7.675, 24.748], [5.89, 4.176, 23.232], [9.731, 9.425, 22.726], [8.128, 8.561, 16.63], [6.906, 3.956, 15.31], [8.176, 5.274, 11.463], [0.275, 2.322, 19.051], [3.157, 7.431, 20.55], [5.662, 6.07, 18.927], [0.787, 9.288, 16.04], [2.197, 4.46, 15.088], [4.783, 8.781, 18.621], [10.332, 1.308, 16.197], [9.491, 7.206, 14.492], [9.892, 6.887, 16.822], [10.056, 4.575, 15.86], [8.709, 4.877, 13.97], [5.382, 7.487, 16.393], [3.154, 8.356, 16.769], [6.348, 1.863, 14.501], [10.124, 1.42, 13.5], [5.701, 4.346, 12.595], [0.573, 3.602, 13.516], [7.916, 0.372, 15.28], [7.079, 4.119, 18.771], [5.923, 9.964, 12.97], [1.142, 7.617, 13.583], [4.676, 1.431, 16.043], [8.81, 9.498, 20.491], [7.245, 9.704, 18.671], [7.65, 3.072, 10.889], [1.338, 4.206, 11.323], [2.771, 2.153, 19.457], [4.279, 5.609, 14.368], [7.614, 8.732, 14.204], [3.545, 0.584, 12.934]]}, "notes_on_the_results": {"known_limit": "Where our DFT code holds a lanthanide's 4f shell in the core, it uses pslibrary's PAW files with an added f projector. That projector was set by agreement with VASP, so a repeat in VASP isn't wholly independent. "}, "run_times": ["melt and quench of 2 cells with the learned potential PET-MAD, 64 runs (174 atoms): 2,315 to 6,805 s each on 4 vCPUs (AMD EPYC, Intel Xeon).", "r²SCAN relaxation in our DFT code, 128 runs (174 atoms): 188 to 1,014 s each on 16 vCPUs (AMD EPYC, Intel Xeon).", "HSE06 single point in our DFT code, 4 runs (174 atoms): 614 to 946 s each on 16 vCPUs (AMD EPYC, Intel Xeon)."]}